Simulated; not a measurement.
{"formula": "Zr5Ti7O24", "space_group": "Pc", "property": "point defect", "of": {"defect": "Nb on Ti's site", "site": ["Ti", "2a", 0.3534, 0.0835, 0.7489]}, "method": {"name": "DD-RSH-CAM supercell at one k-point, with the atoms held where r²SCAN left them after a search in PBEsol, and corrected for its size", "program": "Our DFT code for the hybrid's energies, with VASP 6.6.1 for the search and the defect's orbitals, our DFT code for the band gap and the permittivities, and pydefect 0.10.1 for the correction", "known_error": "Seventeen donors' levels were 0.19 eV from measured ones on average, but the six deeper than 0.1 eV were 0.4 off and the worst 1.7. Those checks against measurement, and any on this hybrid's levels in the notes, took its energies from VASP, and weren't repeated with our DFT code's, which are used here."}, "notes": ["Only the nearest neighbours are listed, so longer bonds may be left out.", "The remaining notes are on the crystal's structure and ground state.", "In a wide-gap oxide of Ti, V, Nb, Ta, Mo or W, the gap in r²SCAN is typically 0 to 15% below the measured edge of absorption, by our tests."], "caution": "Some of these results are doubtful; see the notes after them.", "values": {"host_band_gap_eV": 5.79, "stable_charges": [1, 0], "further_charges_may_be_stable": true, "transition_levels": [{"charges": "+1/0", "above_valence_band_eV": 4.4, "below_conduction_band_eV": 1.39}]}, "structure": {"cell": {"a": 5.352, "b": 14.392, "c": 11.375, "beta": 118.16}, "sites": [["Zr", "2a", 0, 0.0793, 0], ["Zr", "2a", -0.0001, 0.2516, 0.466], ["Zr", "2a", 0.2874, 0.2568, 0.2207], ["Zr", "2a", 0.4994, 0.2549, 0.9707], ["Zr", "2a", 0.7786, 0.251, 0.7159], ["Ti", "2a", 0.2982, 0.4179, 0.6835], ["Ti", "2a", 0.3534, 0.0835, 0.7489], ["Ti", "2a", 0.4155, 0.4204, 0.4347], ["Ti", "2a", 0.4724, 0.0847, 0.4928], ["Ti", "2a", 0.8022, 0.4223, 0.1843], ["Ti", "2a", 0.8403, 0.0845, 0.2418], ["Ti", "2a", 0.9175, 0.419, 0.9337], ["O", "2a", 0.0141, 0.3302, 0.6259], ["O", "2a", 0.0565, 0.34, 0.328], ["O", "2a", 0.072, 0.0065, 0.1698], ["O", "2a", 0.0834, 0.3317, 0.8738], ["O", "2a", 0.0777, 0.0225, 0.4038], ["O", "2a", 0.1894, 0.4887, 0.5177], ["O", "2a", 0.1939, 0.1678, 0.8156], ["O", "2a", 0.198, 0.4902, 0.2686], ["O", "2a", 0.2263, 0.1692, 0.3536], ["O", "2a", 0.2847, 0.1814, 0.065], ["O", "2a", 0.3235, 0.1621, 0.6029], ["O", "2a", 0.4477, 0.3372, 0.5779], ["O", "2a", 0.5115, 0.3382, 0.1253], ["O", "2a", 0.5539, 0.3383, 0.8287], ["O", "2a", 0.5504, 0.0024, 0.6509], ["O", "2a", 0.5774, 0.0079, 0.909], ["O", "2a", 0.5922, 0.3347, 0.3775], ["O", "2a", 0.6928, 0.4904, 0.0182], ["O", "2a", 0.6956, 0.4869, 0.7674], ["O", "2a", 0.6945, 0.1738, 0.3105], ["O", "2a", 0.7139, 0.1636, 0.8478], ["O", "2a", 0.7669, 0.1699, 0.5606], ["O", "2a", 0.8276, 0.1657, 0.1039], ["O", "2a", 0.9457, 0.339, 0.0776]], "relaxed_in": "r²SCAN", "starting_structure": "a calculated one from the Materials Project"}, "ground_state": {"method": "r²SCAN", "program": "our DFT code", "energy_above_hull_meV_per_atom": 13, "magnetic_order": "none"}, "notes_on_the_results": {"notes": ["Charges from +1 to −1 were calculated, in a supercell of 144 atoms whose images lie 10.7 Å apart. There, at one mean-value k-point, away from Γ, VASP relaxed twelve defect structures with PBEsol, and then, with r²SCAN, the best at each charge that the defect held. A relaxation stops, often at its first step in the second functional, once it is predicted to gain under 4 meV more in the first or 8 meV in the second, and that gain is counted. One that runs out of steps may have up to 50 meV left. The size correction (after Kumagai and Oba) uses a static permittivity of 22 to 65 by axis. Of three sites it is on the one that is lowest at a charge of +1, by 0.04 and 0.08 eV in PBEsol. Its other charges were started only there, and on another site its levels may differ. Of the seven sites that Ti has, only three were calculated.", "VASP then ran DD-RSH-CAM on three of the defect's structures and on the perfect cell, with the atoms held. Those are the states that were stable in r²SCAN or might become so, with any other spin that lay lowest in PBEsol but that neither of the two could hold, and the hybrid hasn't tested any other charge. The valence-band top is the perfect cell's highest level, moved by r²SCAN's step from its k-point to the true top, and the gap of 5.8 eV is DD-RSH-CAM's by our DFT code. DD-RSH-CAM's share of exact exchange falls from 100% at short range to 17% at long range, which is the inverse of the crystal's electronic permittivity, and is half way between at 0.3 Å. Where a band edge is made of d levels whose shell isn't full, DD-RSH-CAM's gap can be far too wide: by 1 to 3 eV in the monoxides from MnO to NiO (Liu et al., 2020, J. Phys.: Condens. Matter 32, 015502). In our tests it is 0.7 eV too wide in TiO₂, whose shell is empty, and in LiCoO₂, whose cobalt has no moment, it is 6.5 eV where HSE06 gives 4.2. Our DFT code then ran each of VASP's DD-RSH-CAM supercells again, with its own PAW files, starting from VASP's spins, and sought no other spin. The hybrid's energies and forces, the potentials for its size corrections and the perfect cell's levels are all our DFT code's. VASP's runs give only the shapes and heights of the defect's orbitals, which decide whether a state counts, and the atoms' shares of the spin.", "As the Fermi level rises through the gap, the defect's charge goes from +1 to 0. (+1/0) lies 4.40 eV above the valence-band top and 1.39 eV below the conduction-band bottom. No negative state was found to be stable in the gap.", "Counting from the valence-band top, the study from r²SCAN's energies, in HSE06's gap of 4.8 eV, has (+1/0) at 4.11 eV. That puts (+1/0) 0.73 eV below HSE06's conduction-band bottom. That study's figures are by VASP.", "At a charge of +1, it has 6 O at 1.90 to 2.18 Å, where Ti had 6 O at 1.84 to 2.20 Å. At a charge of 0, with one unpaired electron and 93% of the atoms' spin on one Ti, it has 6 O at 1.91 to 2.19 Å, where Ti had 6 O at 1.84 to 2.20 Å.", "At a charge of 0, DD-RSH-CAM leaves a force of 1.4 eV/Å, net of any in the perfect cell, on an atom, so that state might gain up to some tenths of an eV by relaxing.", "Where Nb has a partly filled d or f shell, its levels are less sure, since its structures and spins come from semilocal functionals, and a hybrid too can misplace such a shell. At a charge of −1 the extra electrons spread widely from each of the search's usual starting structures that settled in PBEsol, whose conduction band lies too low. So four distorted starting structures were relaxed again at a k-point where that band lies 0.05 eV higher. None gave a settled structure with those electrons localised in the gap. A DX centre isn't ruled out."]}, "run_times": {"this_property": ["Our DFT code, r²SCAN DFPT permittivity and Born charges with their ground state (72 atoms, 20 k-points, further k-points of its own for the field's response): 2.6 min on 16 vCPUs (Intel Xeon).", "Our DFT code, RPA@r²SCAN dielectric matrix at one q-point with its ground state (72 atoms, 2 k-points, 3,222 empty bands, 100 eV screening cutoff): 8.1 min on 16 vCPUs (Intel Xeon).", "Our DFT code, DD-RSH-CAM single point (72 atoms, 8 k-points): 7.6 min on 32 vCPUs (Intel Xeon).", "Our DFT code, DD-RSH-CAM's screened stand-in single point with band energies (72 atoms, 8 k-points, bands at 3 k-points): 10 min on 32 vCPUs (Intel Xeon).", "Our DFT code, r²SCAN single point (72 atoms, 20 k-points): 83 s on 4 vCPUs (Intel Xeon 6975P-C).", "Our DFT code, HSE06 single point with band energies (72 atoms, 8 k-points, bands at 3 k-points): 11 min on 32 vCPUs (Intel Xeon).", "Our DFT code, r²SCAN single point with band energies (72 atoms, 24 k-points, bands at 4 k-points): 99 s on 4 vCPUs (AMD EPYC 9R45).", "Our DFT code, r²SCAN DFPT Γ-point phonons, permittivity and Born charges with their ground state (72 atoms, 20 k-points, further k-points of its own for the field's response): 17 min on 16 vCPUs (AMD EPYC).", "pydefect, finite-size charge corrections, 20 runs: 2 to 7 s each on 4 vCPUs, summing to 73 s.", "pydefect, finite-size charge corrections: 3 s on 16 vCPUs (AMD EPYC).", "Our DFT code, DD-RSH-CAM single point of a supercell, 3 runs (144 atoms, 1 k-point): from 3.6 min to 13 min (spin-polarised) on 16 vCPUs (Intel Xeon), summing to 29 min.", "Our DFT code, DD-RSH-CAM single point of a supercell (144 atoms, 1 k-point): 11 min on 4 vCPUs (Intel Xeon).", "Its runs, timed or not, include those on the perfect crystal, and the semilocal search for the defect's structures."]}}